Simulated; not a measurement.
{"formula": "YAsO3", "space_group": "R3m", "property": "refractive index and optical absorption", "method": {"name": "r²SCAN by independent particles, moved to HSE06's gap, without excitons, local fields, phonons or spin–orbit coupling", "program": "dft", "known_error": "In our tests on 54 crystals with direct gaps over 1.2 eV, it missed the refractive index measured below the gap by 3% on average, while Abbe numbers were about a quarter too high, and absorption near the edge was often only half the measured."}, "notes": ["Coordinates of k are in the reciprocal axes of the conventional cell.", "The remaining notes are on the crystal's structure and ground state.", "The gap in r²SCAN is typically 20 to 30% too narrow, by our tests."], "structure": {"cell": {"a": 6.092, "c": 8.114}, "sites": [["Y", "3a", 0, 0, 0], ["As", "3a", 0, 0, 0.3554], ["O", "9b", 0.1922, 0.8078, 0.8983]], "relaxed_in": "r²SCAN", "starting_structure": "a calculated one from the Alexandria database"}, "values": {"refractive_index_at_long_wavelengths": 1.81, "electronic_permittivity": 3.26, "refractive_index_at_589_nm": 1.84, "refractive_index_at_589_nm_by_polarisation": {"across c": 1.86, "along c": 1.79}, "birefringence_at_long_wavelengths": 0.061, "birefringence_at_589_nm": 0.068, "abbe_number": 36, "onset_of_direct_absorption_at_1_per_μm_eV": 5.72, "onset_above_band_gap_eV": 0.17, "onset_of_direct_absorption_at_10_per_μm_eV": 5.77, "direct_absorption_at_589_nm_per_μm": 0, "efficiency_of_an_ideal_solar_cell_0.5_μm_thick_by_direct_absorption_percent": 0.0}, "ground_state": {"method": "r²SCAN", "program": "dft", "energy_above_hull_meV_per_atom": 77, "magnetic_order": "none"}, "notes_on_the_results": {"notes": ["Every transition is moved up by 0.87 eV, which makes the least direct gap 5.72 eV, as in HSE06. The band gap in HSE06 is 5.55 eV, and without phonons nothing is absorbed between the two.", "The transition across r²SCAN's least direct gap, at the zone-boundary point k = (0.5, 0, 0.5), is allowed: its Kane energy 2|p|²/m is 1.60 eV, as a mean over polarisations (1.5 across c and 1.9 along c).", "Up to 13 eV, the mean ε₂, smoothed, has 5 peaks, of which the lowest in energy and the most prominent are 3.2 at 7.0 eV, 3.9 at 8.4 eV, 4.7 at 10.4 eV and 3.0 at 12.2 eV.", "The onsets share the error of HSE06's gap. In our tests on crystals other than halides to which it gave 4 to 6 eV, HSE06 missed 14 measured band gaps by 0.4 eV on average, nearly always too narrow, and 28 edges of absorption by as much, either way."]}, "run_times": {"this_property": ["HSE06 single point with band energies (5 atoms, 54 k-points, bands at 3 k-points): 9 s on 16 vCPUs (AMD EPYC).", "r²SCAN single point with independent-particle optics, 2 runs (5 atoms, 200 k-points): 7 s (1 k-point for the optics, 17 empty bands) and 35 s (24 empty bands) on 4 vCPUs (AMD EPYC).", "Together these used 5.2 vCPU-minutes."]}}